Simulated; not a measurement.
{"fragment": "CH3NCH2CH", "formula": "C3H6N", "face": "NiSi(111)", "about": "Part of a network of reactions for the thermal atomic layer deposition of NiSi on itself. The slab was cut from the crystal at rev-vdW-DF2's lattice (a = 5.156, b = 3.364, c = 5.600 Å), and is 8.2 Å thick, with its lowest 57% of atoms held and Ni and Si outermost. In rev-vdW-DF2 it had the lowest surface energy, by only 1 to 3%, of 39 endings of 9 low-index faces that aren't polar, each in its smallest cell, at chemical potentials midway between those of the film's equilibria with its two neighbouring solids. In rev-vdW-DF2's tests of this slab with Cl, CO and an adatom, a finer k-mesh than the energies' moved an energy of adsorption by up to 0.01 eV (0.8%), a wider cell (where the site was the same) by 0.009 eV (0.7%), and more held layers by 0.03 eV (2.3%), where the percentages are of those energies' mean size.", "method": "Plane-wave PAW DFT. rev-vdW-DF2 made the structures and vibrations, from starts that learned potentials proposed, and r²SCAN+rVV10, optB88-vdW and RPBE are single points on those structures. optB88-vdW is close kin to rev-vdW-DF2, so their agreement shows little, and RPBE has no dispersion, so it binds large fragments too weakly. A star marks what is adsorbed. Each fragment is alone in its cell on a clean face, where a film that grows is crowded and rough. Energies are electronic, with no zero-point energy unless they say so. The slab is Ni42Si48, with its lowest 51 atoms held, in a cell of 1.16 nm² by 25 Å, with a dipole correction. Its k-mesh is 2×2 shifted for structures and 3×3 shifted for energies, which are extrapolated from a Gaussian smearing of 0.2 eV. Each energy had a search for lower electronic states. rev-vdW-DF2's also tested for a magnet, and the other methods have spin only where it found one. Free molecules and solids were relaxed in rev-vdW-DF2 too, in cells and meshes of their own, and each method has one cutoff for them and the slab. Atoms count as bonded within 1.22 times the sum of their covalent radii plus 0.1 Å, and hollows of different stacking aren't told apart. Wavenumbers are with the slab held still, so by the reduced mass the stretch of a bond to one of its atoms is too low, by up to about half where that atom is much the lighter.", "search": "The learned potential PET-MAD relaxed 112 starts, which were made by docking it at random sites. It then tried 64 changes to the lowest. Another learned potential relaxed 144 more starts. DFT relaxed 2 of the proposed structures.", "known_errors": ["Against 9 binding energies of H, O and small molecules on Ru, Rh and Ir, derived from measurements, the mean absolute error was 0.33 eV (29% of the mean size) in rev-vdW-DF2, 0.49 (43%) in r²SCAN+rVV10, 0.33 (29%) in optB88-vdW and 0.29 (25%) in RPBE. In rev-vdW-DF2, all of them were too strong. RPBE's error is mostly that of NH₃ and two alkanes, which it binds too weakly or not at all. In rev-vdW-DF2, 7 differences between them of over 0.2 eV (0.61 on average) were 25% off, and 100% had the right sign. So rev-vdW-DF2 missed our pass mark (0.2 eV and 25%, with differences under 50% off and 85% right in sign). Trends between faces are barely tested. No measured case had a halogen, a precursor or a large ligand, or was on Mo or a compound.", "A random 75 early fragments were searched again, about three times as hard and from another seed. In rev-vdW-DF2 that found a state over 0.1 eV lower (3% of a mean formation energy) in 6 of them, by at most 0.8 eV. The larger ones among them had had about 50 to 65 starts on PET-MAD, where later ones have 112."], "first_starts_that_became_something_else_on_PET-MAD": {"CH3NCHCH* + H*": 17, "cyclo[CH2CHN(CH3)]*": 7, "CH3NCHCH2*": 3, "CH2NCH2CH* + H*": 2}, "formation_energy_eV": {"reaction": "3 CH4(g) + NH3(g) → CH3NCH2CH* + 4.5 H2(g)", "rev-vdW-DF2": 1.55, "r²SCAN+rVV10": 1.68, "optB88-vdW": 1.48, "RPBE": 2.93, "range": "1.45 eV, 76% of their mean size (0.20 eV without RPBE)", "signs": "agree"}, "in_rev-vdW-DF2": {"bonded": "C to 2 Si; N to 1 Si", "bonds_to_the_slab_Å": {"C1–Si(s)": [1.93, 1.94], "N6–Si(s)": [1.73]}, "own_bonds_Å": {"C1–C3": 1.53, "C3–N6": 1.46, "N6–C7": 1.46}, "bader_charge_e": -1.89, "bader_charges_e": {"C1": -1.24, "C3": 0.36, "N6": -1.42, "C7": 0.34}, "work_function_eV": {"clean": 4.92, "with_it": 4.33}, "largest_move_of_a_slab_atom_Å": 0.18, "structure_Å": "C1 0.00 0.00 1.13; H2 -0.79 -0.54 1.68; C3 0.86 0.74 2.16; H4 1.30 -0.01 2.86; H5 0.19 1.37 2.78; N6 1.93 1.59 1.66; C7 2.65 2.27 2.72; H8 3.07 1.55 3.44; H9 3.48 2.86 2.30; H10 1.98 2.96 3.27; Si(s) -0.83 1.09 -0.25; Si(s) 0.91 -1.08 -0.18; Si(s) 2.36 1.80 -0.01"}, "run_times": ["a search for a fragment's poses with the learned potential PET-MAD (100 atoms): 689 s on 16 vCPUs (AMD EPYC).", "relaxations with a learned potential, and not DFT (100 atoms): 23 s on one shared H100.", "rev-vdW-DF2 relaxation of a slab, 3 runs (90 to 100 atoms): 40 to 242 s each on 16 vCPUs (AMD EPYC).", "rev-vdW-DF2 single point on a slab, with a search for lower electronic states, 3 runs (90 to 100 atoms): 27 to 446 s each on 16 vCPUs (AMD EPYC).", "r²SCAN+rVV10 single point on a slab, with a search for lower electronic states, 2 runs (90 to 100 atoms): 126 to 299 s each on 16 vCPUs (AMD EPYC).", "optB88-vdW single point on a slab, with a search for lower electronic states, 2 runs (90 to 100 atoms): 44 to 76 s each on 16 vCPUs (AMD EPYC).", "RPBE single point on a slab, with a search for lower electronic states, 2 runs (90 to 100 atoms): 29 to 75 s each on 16 vCPUs (AMD EPYC).", "rev-vdW-DF2 force constants of an adsorbate by finite differences in the DFT code, 2 runs (100 atoms): 622 to 807 s each on 16 vCPUs (AMD EPYC)."]}